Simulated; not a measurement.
{"formula": "Y5Al3", "space_group": "P6_3/mcm", "property": "orbital make-up of the electronic states", "method": {"name": "r²SCAN, with Löwdin's projections of the states", "program": "our DFT code", "known_error": "In our tests on 61 crystals, our DFT code and VASP agreed within 0.05 eV on a centre and 1 point on a share nine times in ten, but another choice of orbitals often changes a share by 10 to 60% of itself, and typically moves a centre by 0.1 eV, or by 0.3 for an early metal's d and 0.7 for a metal's p."}, "notes": ["Our DFT code projects the states on free atoms' orbitals, made orthogonal by Löwdin's method, and our own script averages over energy, so counts and shares are approximate.", "A shell's centre is the mean energy of the middle 80% of its filled states, over all its element's atoms, and its marks are the means around their 10% and 90% points. Its count includes its share of the bonds, so a formally empty shell has one too.", "Energies are from the Fermi level, and states are counted down to −17 eV. A shell may have gaps between its marks, so its centre is a mean and needn't be a level. Weight in a distant band can pull a mark far out, and the centre too.", "Densities of states are of both spins, and are converged to about 5%, except beside narrow peaks and in dips. Those at the Fermi level are averaged over about 0.1 eV, so beside a steep edge they take in its tail.", "The rest of the states lies in shells that aren't named, such as most elements' outer s, or in no orbital, as between the atoms. Most metals' empty p shells aren't projected on, so their neighbours' counts and shares take in part of that weight.", "The d shell of Y is wide enough to take in part of the neighbours' states, so its weight in the filled states and at the Fermi level can be too high."], "caution": "The crystal's structure or ground state is in some doubt; see the notes after the results.", "values": {"filled_shells": {"Y 4d": {"electrons_per_atom": 1.9, "centre_eV": -1.16, "lower_mark_eV": -4.0, "upper_mark_eV": -0.1}, "Al 3p": {"electrons_per_atom": 2.5, "centre_eV": -1.2, "lower_mark_eV": -3.1, "upper_mark_eV": -0.2}}, "states_at_the_fermi_level_per_eV_per_atom": 1.2, "mean_states_per_eV_per_atom_in_ranges_from_the_fermi_level": {"−1.5 to 0 eV": 1.04, "−0.3 to 0 eV": 1.51, "0 to 0.3 eV": 0.85, "0 to 1.5 eV": 0.78}, "shares_at_the_fermi_level_percent": {"Y 4d": 64, "Al 3p": 30, "the rest": 6}, "states_at_the_fermi_level_per_eV_per_atom_of_its_element": {"Y 4d": 1.22, "Al 3p": 0.96}}, "structure": {"cell": {"a": 8.867, "c": 6.505}, "sites": [["Y", "4d", "1/3", "2/3", 0], ["Y", "6g", 0.2458, 0, 0.25], ["Al", "6g", 0.6009, 0, 0.25]], "relaxed_in": "r²SCAN", "starting_structure": "a calculated one from the Materials Project"}, "ground_state": {"method": "r²SCAN", "program": "our DFT code", "energy_above_hull_meV_per_atom": 44, "magnetic_order": "ferromagnetic", "kind_of_order_is_decided_in_this_method": false}, "notes_on_the_results": {"notes": ["Within 1.5 eV of the Fermi level the density of states, per eV and atom and averaged over about 0.1 eV, is highest (1.53) at −0.15 eV. It stays above half of that from −0.88 to +0.18 eV. Within 1.5 eV of the Fermi level it is lowest (0.56) at −1.40 eV.", "The remaining notes are on the crystal's structure and ground state.", "Another structure of this formula, one built by analogy in space group I4/mcm, lies 36 meV per atom below the crystal.", "The magnetic order is undecided, since the lowest states are too close to rank with confidence. DFT often gives a metal weak moments that the real one lacks, so this one's may not be real."]}, "run_times": {"this_property": ["Our DFT code, r²SCAN single point with density of states (16 atoms, 150 k-points, 810-point k-mesh for the density of states, spin-polarised): 78 s on 16 vCPUs (Intel Xeon)."]}}